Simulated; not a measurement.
{"material": "amorphous Hf₀.₆Y₀.₄O₁.₈ on InP", "family": "amorphous insulators on silicon, germanium and other cubic channels", "design": {"channel": "InP", "host": "Hf", "guest": "Y", "share": 0.4, "nitrogen": 0}, "what": "one periodic stack of amorphous Hf₀.₆Y₀.₄O₁.₈ and InP(001), with two interfaces", "formula": "Hf30In48Y20O102P40", "method": "A stack is periodic, with two abrupt interfaces on InP(001), and has no native oxide, interlayer, hydrogen or fixed charge. Both of the channel's faces end in In. The insulator has just enough extra anions to take the electrons of the faces' cut bonds. The insulator was melted and quenched between the faces by the learned potential PET-MAD, with every mass set to 25 u, under restraints that keep the channel whole, its back bonds free of anions, the anions apart and the film unpolarised. Then r²SCAN relaxed it for up to about eight steps at one k-point, with the channel's inner planes held, and lined up the two sides by the potentials at their atoms. The insulator's edges are medians over 6 cells of the glass alone, which PET-MAD quenched and r²SCAN relaxed. They are from PBE0 with 1/ε∞ of exact exchange, in one snapshot of PET-MAD's zero-point and 300 K vibrations. The channel's edges are HSE06's at r²SCAN's lattice, with the valence edge raised as spin–orbit coupling raises r²SCAN's. The code is our DFT code, but for the channel's lattice and spin–orbit shift and the glass's ε∞, which are VASP's.", "check_against_measurements": {"summary": "This method failed its check, against internal photoemission from one group on 12 channels and photoemission from seven groups on silicon. Between channels, a change in the insulator's conduction edge over the channel's valence edge was 0.68 eV off (root mean square), where 0.5 was allowed and predicting no change gives 0.70. A change of insulator was 0.69 eV off for electrons, against 0.64, and 0.87 for holes, against 0.92. Without silica, both were about twice as far off as predicting no change. Against internal photoemission, the conduction edges of insulators other than silica lay 0.5 eV too low on silicon, on average, and 0.5 eV too high on germanium. Barriers for holes were 0.7 eV too high on average, and Al₂O₃'s and HfO₂'s on silicon 0.9 to 2.3 eV too high. Nine of the alloy channels weren't compared, SiGe among them. The channel's gap, which the barrier for electrons subtracts, is unchecked, as are the density, the permittivity and the bonds.", "properties": {}}, "caveats": ["The potential feels no long-range field, and it sets where the ions near the interface end up, and so the interface's dipole. Melting eight pairs again in r²SCAN moved their mean barriers by up to 0.7 eV, and the standard errors leave that out.", "A stack has a gap if r²SCAN gives it over 0.3 eV at its one k-point. The others are averaged in, and the mean is unsound if they are the majority.", "By our own rule, a cell is partly crystallised if its cations' strongest Bragg peak is over half a perfect crystal's. Glassy ones have 0.15 to 0.4 of it, and some lie between.", "The hybrid's gaps of these glasses can miss those of real films by about 2 eV either way. Silica's is 9.9 eV against a measured 8.9 (Afanas'ev and Stesmans, 2000)."], "this_stack": {"electron_barrier_ev": 2.775, "hole_barrier_ev": 2.121, "r2scan_gap_at_one_k_point_ev": 1.779}, "mean_of_all_stacks": {"electron_barrier_ev": 2.725, "hole_barrier_ev": 2.173, "percent_with_a_gap": 100.0}, "partly_crystallised": false, "strongest_bragg_peak_of_the_cations": 0.284, "mean_atom_of_the_channel_faces": {"bonds_to_insulator_anions": 2.375, "bonds_to_insulator_cations": 0.125, "bonds_along_the_face": 0.0, "share_with_under_four_bonds": 0.0}, "largest_force_left_ev_angstrom": 0.227, "quench_ps": 13.8, "structure_from_learned_potential": {"lattice_angstrom": [[11.81, 0.0, 0.0], [0.0, 11.81, 0.0], [0.0, 0.0, 31.985]], "sites_fractional": [["In", 0.0394, 0.9853, 0.4642], ["In", 0.2715, 0.2275, 0.4637], ["In", 0.0091, 0.5069, 0.461], ["In", 0.2495, 0.6943, 0.4692], ["In", 0.4996, 0.9889, 0.462], ["In", 0.7451, 0.2414, 0.4418], ["In", 0.4776, 0.47, 0.4694], ["In", 0.767, 0.7678, 0.4695], ["P", 0.1389, 0.3716, 0.4195], ["P", 0.3821, 0.1122, 0.4117], ["P", 0.144, 0.8512, 0.418], ["P", 0.3856, 0.6135, 0.4161], ["P", 0.6139, 0.3829, 0.4115], ["P", 0.8932, 0.1121, 0.415], ["P", 0.6295, 0.866, 0.4173], ["P", 0.8723, 0.6261, 0.4189], ["In", 0.0073, 0.2534, 0.3706], ["In", 0.2468, 0.9932, 0.3691], ["In", 0.0004, 0.7489, 0.3705], ["In", 0.2512, 0.4986, 0.3695], ["In", 0.4967, 0.2485, 0.3675], ["In", 0.7515, 0.9989, 0.3696], ["In", 0.4993, 0.7476, 0.3696], ["In", 0.7507, 0.5035, 0.3691], ["P", 0.125, 0.125, 0.3231], ["P", 0.375, 0.375, 0.3231], ["P", 0.125, 0.625, 0.3231], ["P", 0.375, 0.875, 0.3231], ["P", 0.625, 0.125, 0.3231], ["P", 0.875, 0.375, 0.3231], ["P", 0.625, 0.625, 0.3231], ["P", 0.875, 0.875, 0.3231], ["In", 0.0, 0.0, 0.2769], ["In", 0.25, 0.25, 0.2769], ["In", 0.0, 0.5, 0.2769], ["In", 0.25, 0.75, 0.2769], ["In", 0.5, 0.0, 0.2769], ["In", 0.75, 0.25, 0.2769], ["In", 0.5, 0.5, 0.2769], ["In", 0.75, 0.75, 0.2769], ["P", 0.125, 0.375, 0.2308], ["P", 0.375, 0.125, 0.2308], ["P", 0.125, 0.875, 0.2308], ["P", 0.375, 0.625, 0.2308], ["P", 0.625, 0.375, 0.2308], ["P", 0.875, 0.125, 0.2308], ["P", 0.625, 0.875, 0.2308], ["P", 0.875, 0.625, 0.2308], ["In", 0.0, 0.25, 0.1846], ["In", 0.25, 0.0, 0.1846], ["In", 0.0, 0.75, 0.1846], ["In", 0.25, 0.5, 0.1846], ["In", 0.5, 0.25, 0.1846], ["In", 0.75, 0.0, 0.1846], ["In", 0.5, 0.75, 0.1846], ["In", 0.75, 0.5, 0.1846], ["P", 0.125, 0.125, 0.1385], ["P", 0.375, 0.375, 0.1385], ["P", 0.125, 0.625, 0.1385], ["P", 0.375, 0.875, 0.1385], ["P", 0.625, 0.125, 0.1385], ["P", 0.875, 0.375, 0.1385], ["P", 0.625, 0.625, 0.1385], ["P", 0.875, 0.875, 0.1385], ["In", 0.0025, 0.0002, 0.0923], ["In", 0.2478, 0.2526, 0.0941], ["In", 0.9895, 0.5085, 0.0938], ["In", 0.2584, 0.7473, 0.0912], ["In", 0.5, 0.9997, 0.0909], ["In", 0.742, 0.2577, 0.09], ["In", 0.5058, 0.5016, 0.0899], ["In", 0.7499, 0.747, 0.093], ["P", 0.1205, 0.3864, 0.0502], ["P", 0.3706, 0.1312, 0.0483], ["P", 0.1346, 0.8791, 0.0465], ["P", 0.3993, 0.6432, 0.0414], ["P", 0.6373, 0.3912, 0.0396], ["P", 0.8726, 0.1244, 0.0433], ["P", 0.635, 0.874, 0.0459], ["P", 0.8629, 0.6177, 0.044], ["In", 0.0101, 0.2533, 0.0061], ["In", 0.261, 0.0033, 0.9974], ["In", 0.9863, 0.7593, 0.0098], ["In", 0.2632, 0.5067, 0.0104], ["In", 0.4783, 0.2785, 0.0065], ["In", 0.7804, 0.9718, 0.9972], ["In", 0.5652, 0.7509, 0.9848], ["In", 0.7687, 0.5182, 0.9745], ["O", 0.6025, 0.9179, 0.865], ["O", 0.118, 0.607, 0.4978], ["O", 0.3498, 0.2258, 0.797], ["O", 0.506, 0.4031, 0.7722], ["O", 0.2397, 0.535, 0.9467], ["O", 0.4377, 0.3199, 0.868], ["O", 0.6091, 0.5344, 0.6121], ["O", 0.9465, 0.824, 0.8791], ["O", 0.6113, 0.4433, 0.8499], ["O", 0.7371, 0.328, 0.4981], ["Hf", 0.5093, 0.2233, 0.7635], ["Hf", 0.2543, 0.9174, 0.8498], ["O", 0.6542, 0.8721, 0.5188], ["O", 0.4169, 0.2688, 0.714], ["Y", 0.0595, 0.7262, 0.7908], ["O", 0.0002, 0.4059, 0.5147], ["O", 0.0092, 0.4162, 0.6954], ["O", 0.8099, 0.943, 0.571], ["Hf", 0.6407, 0.8824, 0.5866], ["Hf", 0.2665, 0.9184, 0.5445], ["Hf", 0.9411, 0.9826, 0.8404], ["O", 0.7088, 0.6782, 0.9566], ["O", 0.0143, 0.2174, 0.9449], ["O", 0.2602, 0.8637, 0.6041], ["O", 0.0353, 0.5402, 0.7666], ["O", 0.4368, 0.6598, 0.8424], ["O", 0.8829, 0.4033, 0.8376], ["O", 0.3403, 0.5344, 0.5071], ["Hf", 0.9313, 0.001, 0.7429], ["O", 0.799, 0.4818, 0.5732], ["O", 0.4567, 0.2145, 0.578], ["Hf", 0.6352, 0.4476, 0.7356], ["Hf", 0.8576, 0.3473, 0.543], ["O", 0.0845, 0.3126, 0.7957], ["O", 0.748, 0.5348, 0.7676], ["Hf", 0.5089, 0.9668, 0.9232], ["O", 0.1588, 0.1374, 0.6512], ["O", 0.3793, 0.9958, 0.8823], ["O", 0.8206, 0.6914, 0.5255], ["Y", 0.0639, 0.1556, 0.5491], ["O", 0.144, 0.0133, 0.9478], ["O", 0.8809, 0.9076, 0.4884], ["O", 0.4846, 0.9457, 0.6014], ["O", 0.5627, 0.5612, 0.5224], ["O", 0.9046, 0.1708, 0.729], ["O", 0.539, 0.1293, 0.8169], ["Hf", 0.6974, 0.617, 0.5618], ["Y", 0.898, 0.3265, 0.9017], ["O", 0.5532, 0.7284, 0.5761], ["O", 0.0345, 0.082, 0.7879], ["Hf", 0.1837, 0.1732, 0.7842], ["O", 0.7382, 0.2316, 0.8688], ["O", 0.9859, 0.047, 0.6027], ["O", 0.17, 0.2658, 0.7238], ["O", 0.3256, 0.7556, 0.5267], ["Y", 0.3589, 0.6562, 0.9055], ["O", 0.4822, 0.7868, 0.9281], ["O", 0.4284, 0.3037, 0.4886], ["O", 0.6669, 0.934, 0.9496], ["O", 0.8101, 0.0718, 0.8036], ["Y", 0.1926, 0.4683, 0.5405], ["Hf", 0.1178, 0.9676, 0.6352], ["O", 0.212, 0.062, 0.5773], ["O", 0.9286, 0.4806, 0.9481], ["O", 0.0097, 0.9622, 0.6893], ["Y", 0.4207, 0.4743, 0.8268], ["O", 0.979, 0.1665, 0.8625], ["O", 0.5672, 0.0831, 0.7297], ["O", 0.6021, 0.7859, 0.7747], ["O", 0.2574, 0.06, 0.7406], ["O", 0.9115, 0.8797, 0.966], ["O", 0.6419, 0.1093, 0.4765], ["O", 0.4168, 0.9806, 0.9728], ["O", 0.1318, 0.1286, 0.4852], ["Y", 0.3723, 0.491, 0.6564], ["O", 0.2134, 0.7992, 0.8931], ["Y", 0.8623, 0.8156, 0.6665], ["Hf", 0.5441, 0.1129, 0.6189], ["Hf", 0.4197, 0.6319, 0.5539], ["O", 0.8699, 0.1353, 0.5303], ["O", 0.6971, 0.0309, 0.6338], ["Hf", 0.5497, 0.7819, 0.8305], ["O", 0.6002, 0.2404, 0.654], ["O", 0.935, 0.8742, 0.7883], ["O", 0.3797, 0.8769, 0.8054], ["Hf", 0.394, 0.159, 0.8561], ["Y", 0.148, 0.7108, 0.6799], ["O", 0.102, 0.9033, 0.5255], ["O", 0.4972, 0.298, 0.944], ["Y", 0.9044, 0.2419, 0.8022], ["O", 0.2067, 0.2883, 0.5554], ["Y", 0.7538, 0.5357, 0.8352], ["O", 0.9558, 0.2714, 0.5864], ["O", 0.6384, 0.0699, 0.5594], ["O", 0.0728, 0.3872, 0.8863], ["O", 0.7502, 0.7428, 0.6062], ["Y", 0.885, 0.5474, 0.7179], ["O", 0.4094, 0.6891, 0.6463], ["O", 0.2301, 0.0964, 0.8394], ["O", 0.1616, 0.8817, 0.7995], ["O", 0.8101, 0.992, 0.8798], ["O", 0.5364, 0.5343, 0.6926], ["Y", 0.6017, 0.9022, 0.7255], ["Hf", 0.8239, 0.1187, 0.5971], ["Hf", 0.7543, 0.0126, 0.5123], ["O", 0.223, 0.5359, 0.6904], ["O", 0.2688, 0.2221, 0.9047], ["Y", 0.0727, 0.5572, 0.9184], ["Hf", 0.2968, 0.1761, 0.6933], ["Hf", 0.0629, 0.8625, 0.9225], ["O", 0.0203, 0.8164, 0.6209], ["O", 0.25, 0.4693, 0.7858], ["Hf", 0.2838, 0.8843, 0.7506], ["O", 0.7859, 0.953, 0.7135], ["O", 0.2272, 0.8835, 0.6789], ["Hf", 0.395, 0.8575, 0.6487], ["Hf", 0.2965, 0.2052, 0.5992], ["O", 0.7597, 0.4281, 0.6911], ["O", 0.5552, 0.1262, 0.8966], ["O", 0.4202, 0.8774, 0.7118], ["O", 0.3852, 0.095, 0.6459], ["O", 0.9767, 0.7061, 0.7017], ["Y", 0.9448, 0.8242, 0.5558], ["Y", 0.7092, 0.3762, 0.6303], ["O", 0.727, 0.395, 0.9295], ["O", 0.7476, 0.6741, 0.6876], ["O", 0.2659, 0.4832, 0.8686], ["O", 0.6931, 0.7066, 0.8551], ["O", 0.1993, 0.7372, 0.7427], ["Hf", 0.6049, 0.3236, 0.8953], ["O", 0.0899, 0.9818, 0.8748], ["O", 0.2976, 0.3178, 0.6445], ["O", 0.0717, 0.7168, 0.9551], ["Hf", 0.1492, 0.4408, 0.7354], ["O", 0.0645, 0.6119, 0.848], ["Hf", 0.6808, 0.0786, 0.8511], ["Hf", 0.1187, 0.1434, 0.9021], ["Hf", 0.6043, 0.6613, 0.6554], ["O", 0.5845, 0.8328, 0.6579], ["Y", 0.7632, 0.8185, 0.9046], ["Y", 0.5809, 0.2346, 0.526], ["Y", 0.005, 0.2433, 0.6746], ["Hf", 0.1227, 0.4586, 0.8317], ["O", 0.7228, 0.2614, 0.5766], ["O", 0.4562, 0.5083, 0.9153], ["O", 0.38, 0.9908, 0.5077], ["O", 0.8344, 0.215, 0.6496], ["O", 0.3265, 0.3572, 0.9869], ["O", 0.6727, 0.2803, 0.7492], ["Hf", 0.3453, 0.3847, 0.923], ["O", 0.3162, 0.5357, 0.5891], ["Y", 0.7239, 0.1531, 0.7011]]}, "structure_after_r2scan": {"lattice_angstrom": [[11.81, 0.0, 0.0], [0.0, 11.81, 0.0], [0.0, 0.0, 31.985]], "sites_fractional": [["In", 0.0256, 0.9863, 0.4645], ["In", 0.2658, 0.2167, 0.4679], ["In", 0.0055, 0.5005, 0.4602], ["In", 0.2362, 0.6954, 0.4689], ["In", 0.4959, 0.9781, 0.4707], ["In", 0.7376, 0.2423, 0.4448], ["In", 0.4652, 0.4692, 0.4698], ["In", 0.7663, 0.7604, 0.4636], ["P", 0.1389, 0.366, 0.4205], ["P", 0.3826, 0.1061, 0.4155], ["P", 0.1368, 0.8537, 0.4188], ["P", 0.3791, 0.6154, 0.4171], ["P", 0.6072, 0.3816, 0.4122], ["P", 0.8867, 0.1148, 0.4158], ["P", 0.6227, 0.8663, 0.4181], ["P", 0.873, 0.6201, 0.4167], ["In", 0.0056, 0.2521, 0.371], ["In", 0.2473, 0.9935, 0.3706], ["In", 0.0003, 0.7483, 0.37], ["In", 0.2489, 0.4962, 0.3702], ["In", 0.4915, 0.2431, 0.3689], ["In", 0.7483, 0.9976, 0.3703], ["In", 0.4969, 0.7458, 0.3698], ["In", 0.7452, 0.4978, 0.3688], ["P", 0.125, 0.125, 0.3231], ["P", 0.375, 0.375, 0.3231], ["P", 0.125, 0.625, 0.3231], ["P", 0.375, 0.875, 0.3231], ["P", 0.625, 0.125, 0.3231], ["P", 0.875, 0.375, 0.3231], ["P", 0.625, 0.625, 0.3231], ["P", 0.875, 0.875, 0.3231], ["In", 0.0, 0.0, 0.2769], ["In", 0.25, 0.25, 0.2769], ["In", 0.0, 0.5, 0.2769], ["In", 0.25, 0.75, 0.2769], ["In", 0.5, 0.0, 0.2769], ["In", 0.75, 0.25, 0.2769], ["In", 0.5, 0.5, 0.2769], ["In", 0.75, 0.75, 0.2769], ["P", 0.125, 0.375, 0.2308], ["P", 0.375, 0.125, 0.2308], ["P", 0.125, 0.875, 0.2308], ["P", 0.375, 0.625, 0.2308], ["P", 0.625, 0.375, 0.2308], ["P", 0.875, 0.125, 0.2308], ["P", 0.625, 0.875, 0.2308], ["P", 0.875, 0.625, 0.2308], ["In", 0.0, 0.25, 0.1846], ["In", 0.25, 0.0, 0.1846], ["In", 0.0, 0.75, 0.1846], ["In", 0.25, 0.5, 0.1846], ["In", 0.5, 0.25, 0.1846], ["In", 0.75, 0.0, 0.1846], ["In", 0.5, 0.75, 0.1846], ["In", 0.75, 0.5, 0.1846], ["P", 0.125, 0.125, 0.1385], ["P", 0.375, 0.375, 0.1385], ["P", 0.125, 0.625, 0.1385], ["P", 0.375, 0.875, 0.1385], ["P", 0.625, 0.125, 0.1385], ["P", 0.875, 0.375, 0.1385], ["P", 0.625, 0.625, 0.1385], ["P", 0.875, 0.875, 0.1385], ["In", 0.996, 0.0077, 0.0905], ["In", 0.2466, 0.2526, 0.0931], ["In", 0.9897, 0.5092, 0.0939], ["In", 0.2546, 0.7496, 0.0911], ["In", 0.4977, 0.0009, 0.0907], ["In", 0.7438, 0.2553, 0.0894], ["In", 0.5032, 0.5045, 0.0895], ["In", 0.7478, 0.7493, 0.0932], ["P", 0.1172, 0.3855, 0.0506], ["P", 0.3655, 0.1266, 0.0467], ["P", 0.1257, 0.8781, 0.0465], ["P", 0.3973, 0.6476, 0.0416], ["P", 0.6348, 0.3908, 0.0392], ["P", 0.8709, 0.1353, 0.0396], ["P", 0.6323, 0.8765, 0.0467], ["P", 0.8579, 0.6168, 0.045], ["In", 0.9847, 0.2938, 0.9993], ["In", 0.2492, 0.9987, 0.9965], ["In", 0.9749, 0.7618, 0.0096], ["In", 0.2614, 0.5063, 0.0134], ["In", 0.4745, 0.2762, 0.007], ["In", 0.7713, 0.977, 0.9958], ["In", 0.5595, 0.7593, 0.9842], ["In", 0.7564, 0.5151, 0.9784], ["O", 0.5867, 0.9146, 0.8654], ["O", 0.1054, 0.6073, 0.4975], ["O", 0.3325, 0.2242, 0.7989], ["O", 0.4826, 0.3997, 0.7716], ["O", 0.23, 0.5302, 0.9493], ["O", 0.4237, 0.3191, 0.8691], ["O", 0.5869, 0.5358, 0.6123], ["O", 0.9284, 0.8229, 0.8773], ["O", 0.5913, 0.453, 0.8455], ["O", 0.7307, 0.3349, 0.4998], ["Hf", 0.4917, 0.2203, 0.7643], ["Hf", 0.2348, 0.9175, 0.8499], ["O", 0.6143, 0.8947, 0.5192], ["O", 0.4, 0.2588, 0.7143], ["Y", 0.0388, 0.7276, 0.7974], ["O", 0.9892, 0.4089, 0.516], ["O", 0.9847, 0.4137, 0.6997], ["O", 0.7886, 0.9383, 0.5702], ["Hf", 0.6181, 0.8819, 0.5863], ["Hf", 0.2453, 0.9178, 0.5449], ["Hf", 0.9199, 0.9875, 0.8411], ["O", 0.7041, 0.6781, 0.9589], ["O", 0.9969, 0.2064, 0.9443], ["O", 0.2412, 0.8632, 0.6044], ["O", 0.0116, 0.5474, 0.7691], ["O", 0.4169, 0.6559, 0.8425], ["O", 0.8726, 0.3973, 0.8373], ["O", 0.3251, 0.5333, 0.5076], ["Hf", 0.9164, 0.9975, 0.7421], ["O", 0.7867, 0.4911, 0.5763], ["O", 0.4401, 0.2136, 0.5786], ["Hf", 0.6157, 0.4474, 0.7374], ["Hf", 0.8458, 0.357, 0.5463], ["O", 0.0681, 0.313, 0.7956], ["O", 0.7291, 0.5332, 0.7697], ["Hf", 0.4899, 0.9576, 0.9229], ["O", 0.1381, 0.1368, 0.6516], ["O", 0.3575, 0.9905, 0.8841], ["O", 0.7914, 0.6981, 0.524], ["Y", 0.044, 0.1571, 0.5505], ["O", 0.1345, 0.0057, 0.9467], ["O", 0.8623, 0.9068, 0.4877], ["O", 0.4649, 0.9466, 0.6009], ["O", 0.546, 0.5562, 0.5237], ["O", 0.8875, 0.1669, 0.7283], ["O", 0.5233, 0.1305, 0.8189], ["Hf", 0.677, 0.6173, 0.5622], ["Y", 0.8799, 0.3131, 0.9001], ["O", 0.5329, 0.7299, 0.5743], ["O", 0.015, 0.0832, 0.788], ["Hf", 0.1676, 0.1716, 0.7852], ["O", 0.7099, 0.2375, 0.8754], ["O", 0.9623, 0.0518, 0.6048], ["O", 0.1541, 0.2677, 0.7249], ["O", 0.3083, 0.7564, 0.527], ["Y", 0.3441, 0.6505, 0.9052], ["O", 0.4729, 0.7755, 0.926], ["O", 0.4196, 0.3045, 0.4906], ["O", 0.6493, 0.9246, 0.9513], ["O", 0.7883, 0.0788, 0.8073], ["Y", 0.1778, 0.4661, 0.5405], ["Hf", 0.0971, 0.9657, 0.6351], ["O", 0.1908, 0.0607, 0.5783], ["O", 0.9256, 0.4379, 0.9628], ["O", 0.9931, 0.9544, 0.6895], ["Y", 0.3956, 0.4712, 0.8256], ["O", 0.9596, 0.1652, 0.8621], ["O", 0.5522, 0.0785, 0.7317], ["O", 0.583, 0.7845, 0.7762], ["O", 0.2366, 0.059, 0.7415], ["O", 0.9004, 0.8799, 0.9656], ["O", 0.6326, 0.1154, 0.4787], ["O", 0.4056, 0.9566, 0.9752], ["O", 0.1173, 0.1276, 0.4871], ["Y", 0.351, 0.4906, 0.6574], ["O", 0.1953, 0.7946, 0.8918], ["Y", 0.8403, 0.8162, 0.6652], ["Hf", 0.5241, 0.1111, 0.6199], ["Hf", 0.4009, 0.6295, 0.5537], ["O", 0.8538, 0.1354, 0.5322], ["O", 0.6781, 0.0277, 0.6354], ["Hf", 0.5342, 0.7765, 0.832], ["O", 0.582, 0.2384, 0.6544], ["O", 0.9148, 0.8755, 0.7888], ["O", 0.3574, 0.8763, 0.8059], ["Hf", 0.3797, 0.1564, 0.8584], ["Y", 0.1293, 0.7077, 0.6818], ["O", 0.0814, 0.9033, 0.5256], ["O", 0.4946, 0.3003, 0.9448], ["Y", 0.8894, 0.2404, 0.7988], ["O", 0.1948, 0.2855, 0.5537], ["Y", 0.7441, 0.5346, 0.8372], ["O", 0.9464, 0.2802, 0.5887], ["O", 0.629, 0.0819, 0.5628], ["O", 0.0562, 0.3774, 0.8891], ["O", 0.7257, 0.7412, 0.6075], ["Y", 0.8631, 0.5511, 0.7194], ["O", 0.3883, 0.6885, 0.6482], ["O", 0.2111, 0.0983, 0.8416], ["O", 0.1396, 0.8847, 0.8002], ["O", 0.7918, 0.9945, 0.8827], ["O", 0.5161, 0.5312, 0.6931], ["Y", 0.5842, 0.8976, 0.7259], ["Hf", 0.8002, 0.1193, 0.5981], ["Hf", 0.7404, 0.0126, 0.5132], ["O", 0.2017, 0.5324, 0.6926], ["O", 0.2569, 0.2194, 0.9079], ["Y", 0.06, 0.5399, 0.9242], ["Hf", 0.2748, 0.1745, 0.6934], ["Hf", 0.0464, 0.857, 0.9212], ["O", 0.9985, 0.821, 0.6183], ["O", 0.2249, 0.4736, 0.7886], ["Hf", 0.2624, 0.8831, 0.751], ["O", 0.7692, 0.9521, 0.7141], ["O", 0.2078, 0.8814, 0.6794], ["Hf", 0.3749, 0.8575, 0.6496], ["Hf", 0.2795, 0.2034, 0.599], ["O", 0.7385, 0.4333, 0.6921], ["O", 0.5296, 0.1132, 0.8993], ["O", 0.4007, 0.8749, 0.7133], ["O", 0.365, 0.0923, 0.6463], ["O", 0.9538, 0.6993, 0.6954], ["Y", 0.9256, 0.8219, 0.5545], ["Y", 0.6855, 0.379, 0.6324], ["O", 0.726, 0.4318, 0.9206], ["O", 0.7202, 0.683, 0.6907], ["O", 0.246, 0.479, 0.8718], ["O", 0.6781, 0.7039, 0.8558], ["O", 0.172, 0.7381, 0.7449], ["Hf", 0.589, 0.3523, 0.8958], ["O", 0.069, 0.9807, 0.8753], ["O", 0.2792, 0.3157, 0.6445], ["O", 0.0482, 0.7076, 0.9537], ["Hf", 0.1243, 0.4404, 0.738], ["O", 0.0386, 0.6034, 0.8547], ["Hf", 0.6605, 0.0818, 0.855], ["Hf", 0.104, 0.1404, 0.9026], ["Hf", 0.5819, 0.6617, 0.6565], ["O", 0.5598, 0.8332, 0.6577], ["Y", 0.7481, 0.8166, 0.9045], ["Y", 0.572, 0.2418, 0.528], ["Y", 0.9848, 0.2458, 0.6725], ["Hf", 0.0989, 0.455, 0.8346], ["O", 0.7123, 0.2719, 0.5778], ["O", 0.4479, 0.5007, 0.9148], ["O", 0.3563, 0.9958, 0.5086], ["O", 0.8132, 0.2165, 0.65], ["O", 0.324, 0.3574, 0.9888], ["O", 0.654, 0.2801, 0.7492], ["Hf", 0.3326, 0.3801, 0.9245], ["O", 0.2973, 0.5358, 0.5899], ["Y", 0.7057, 0.15, 0.7018]]}, "definitions": "The barrier for holes is the channel's valence edge less the insulator's, and that for electrons is the insulator's conduction edge less the channel's. By our own rule, the glass's valence edge passes over one filled level for every 20 anions, which in oxides usually puts it 0.2 to 0.7 eV under the highest, and with nitrogen can put it further. Its conduction edge passes over up to as many empty levels that are spread over fewer than ten atoms.", "run_times": ["r²SCAN and HSE06 on the channel's crystal in our DFT code (8 atoms): 28 s on 16 vCPUs (AMD EPYC).", "melt, quench and vibrations of the glass with PET-MAD, 6 runs (98 atoms): 840 to 2,574 s each on 4 vCPUs (AMD EPYC, Intel Xeon).", "r²SCAN relaxation of the glass in our DFT code, 6 runs (98 atoms): 110 to 1,325 s each on 16 vCPUs (AMD EPYC, Intel Xeon).", "levels of the glass in our DFT code, once with HSE06 and twice with dielectric-dependent PBE0, 6 runs (98 atoms): 412 to 1,794 s each on 16 vCPUs (AMD EPYC, Intel Xeon).", "melt and quench of the insulator on the channel with PET-MAD, 10 runs (240 atoms): 470 to 1,555 s each on 16 vCPUs (AMD EPYC, Intel Xeon).", "r²SCAN relaxation of the stack in our DFT code, 10 runs (240 atoms): 395 to 1,378 s each on 16 vCPUs (AMD EPYC, Intel Xeon)."]}